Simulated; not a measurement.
{"material": "Hf₂Cu on AlP(001)", "family": "metallic compounds on III–V and II–VI semiconductors", "design": {"semiconductor": "AlP", "face": "(001)", "contact": "Hf2Cu"}, "name": "Hf₂Cu on AlP(001)", "semiconductor": "AlP", "semiconductor_face": "(001)", "contact": "Hf2Cu", "contact_structure": "relaxed from COD 1524980", "contact_space_group": "I4/mmm", "spin": "none, so any magnetic order is left out", "terminating_element": null, "segregated_element": null, "method": "Periodic cells of alternating semiconductor and contact, each with two interfaces and its own orientation of the contact, which takes the strain. The learned potential PET-MAD chose each cell's endings and arrangement. Our DFT code then relaxed all but the semiconductor's middle in r²SCAN (PAW, 480 eV). A barrier joins r²SCAN's Fermi level to the bulk's HSE06 band edges through the electrostatic potential in that middle, with spin–orbit coupling in the valence edge. It and the interface energy are means of the cell's two interfaces. The interface energy is against the bulk semiconductor and the strained contact, whose strain energy is the learned potential's, at the chemical potentials given, which are in the middle of any range that is left free, and against the pure element for any added atoms. That with no reservoir has each cell at the potentials that favour it least, of those that the two crystals allow. A relaxation has settled once its forces are under 0.12 eV/Å and the next step promises under 0.03 eV, or once they are under 0.35 eV/Å and two steps have gained under 0.03 eV.", "check_against_measurements": {"summary": "This method failed its comparison with measurements on such contacts. Against 47 published barriers of cleanly laid contacts on III–V crystals, nearly all pure metals and two on an antimony-covered face, it was 0.30 eV off (root mean square), and 0.19 eV too low on average. The difference between two contacts on one crystal was 0.22 eV off, which is worse than the 0.17 eV of predicting none, though the difference between two semiconductors under one metal did beat that. These compounds, the ordered alloys and interface energies are unchecked. So these values are this method's, and aren't known to be a real contact's.", "properties": {}}, "notes": ["every interface is clean and at 0 K; the search lets the outer 3 to 4 Å of each crystal mix, which for a reactive metal can take up most or all of the contact, as that may be only 11 Å thick", "the search is short and can miss the lowest arrangement, and the barriers have no image lowering or band bending", "the k-mesh is shifted to leave out the zone's centre, so states at a band's very edge aren't sampled; a negative barrier means that the Fermi level lies in the band, and its size is rough", "VASP supplied the band edges' small steps from the k-mesh to the true extrema, and the spin–orbit shift"], "caution": "Some of these results are doubtful; see the notes after them.", "electron_barrier_eV": 0.25, "hole_barrier_eV": 2.01, "hse06_band_gap_eV": 2.26, "interface_energy_J_per_m2": 0.42, "interface_energy_with_no_reservoir_J_per_m2": 1.1, "values_are": "means over the cells", "cells_without_a_result": 0, "barrier_standard_error_eV": 0.16, "barrier_standard_error_is": "from the difference between a cell's two interfaces", "chemical_potentials_against_the_elements_eV": {"Al": -0.75, "P": -0.75, "Hf": -0.12, "Cu": -0.23}, "cells": [{"contact_face": "(001)", "contact_strains_percent": [-3.1, -3.1], "area_angstrom2": 74.9, "formula": "Al40Cu16Hf49P46", "electron_barrier_eV": 0.25, "hole_barrier_eV": 2.01, "interface_energy_J_per_m2": 0.42, "rough_electron_barriers_at_the_semiconductors_upper_and_lower_faces_from_the_field_in_its_middle_eV": [0.09, 0.41], "depth_of_the_deepest_atom_whose_bonding_differs_from_the_bulks_angstrom": 4.0, "k_mesh": [4, 4, 1], "largest_force_eV_per_angstrom": 0.075, "relaxation_settled": true, "thickest_mixed_layer_angstrom": 3.3, "contact_atoms": 65, "contact_atoms_over_3.6_angstrom_from_the_semiconductors": 40, "structure_from_the_learned_potential": {"lattice_angstrom": [[3.869, 7.738, 0.0], [-7.738, 3.869, 0.0], [1.87, -3.533, 39.326]], "species": ["Hf", "Hf", "Hf", "Hf", "Hf", "Hf", "Hf", "Hf", "P", "Hf", "Hf", "Hf", "Hf", "Hf", "Hf", "P", "P", "P", "Hf", "P", "Hf", "Al", "Al", "Al", "Al", "Al", "P", "P", "P", "P", "P", "Al", "Al", "Al", "Al", "Al", "P", "P", "P", "P", "P", "Al", "Al", "Al", "Al", "Al", "P", "P", "P", "P", "P", "Al", "Al", "Al", "Al", "Al", "P", "P", "P", "P", "P", "Al", "Al", "Al", "Al", "Al", "P", "P", "P", "P", "P", "Al", "Al", "Al", "Al", "Al", "P", "P", "P", "P", "P", "Al", "Al", "Al", "Al", "Al", "P", "P", "P", "P", "P", "Al", "Al", "Al", "Al", "Al", "Hf", "P", "P", "P", "P", "P", "P", "Hf", "Hf", "Hf", "Hf", "Hf", "Hf", "Hf", "Hf", "Hf", "Hf", "Hf", "Hf", "Hf", "Hf", "Hf", "Hf", "Cu", "Cu", "Cu", "Cu", "Cu", "Cu", "Cu", "Cu", "Hf", "Hf", "Hf", "Hf", "Hf", "Hf", "Hf", "Hf", "Hf", "Hf", "Hf", "Hf", "Hf", "Hf", "Hf", "Hf", "Cu", "Cu", "Cu", "Cu", "Cu", "Cu", "Cu", "Cu"], "cartesian_positions_angstrom": [[-4.088, 7.141, -14.39], [-5.966, 3.219, -14.231], [0.696, 2.373, -14.363], [-1.169, 7.992, -14.228], [-2.1, 1.271, -14.191], [-3.103, 4.21, -14.083], [2.698, 6.027, -13.828], [-0.258, 5.131, -13.768], [-5.142, 5.338, -12.788], [0.088, 0.442, -12.094], [-2.583, 6.23, -11.862], [0.685, 7.474, -11.852], [-2.333, 9.247, -11.714], [-1.662, 3.064, -11.693], [1.7, 3.658, -11.635], [2.922, 5.993, -11.044], [-0.32, 5.302, -10.738], [-3.733, 1.902, -10.398], [-4.709, 4.355, -10.494], [0.1, 1.948, -10.068], [-3.878, 7.763, -9.491], [1.507, 5.818, -9.151], [-2.206, 5.48, -9.144], [-1.812, 9.623, -8.943], [-1.945, 1.895, -8.798], [-5.892, 6.011, -8.59], [-1.949, 7.599, -7.615], [-5.749, 3.861, -7.562], [1.874, 7.64, -7.59], [1.981, 4.137, -7.446], [-1.934, 3.832, -7.475], [-0.022, 7.726, -6.165], [-3.86, 3.869, -6.128], [-3.793, 7.753, -6.103], [-0.021, -0.031, -6.204], [-0.012, 3.886, -6.123], [0.0, 9.673, -4.788], [-3.869, 5.804, -4.788], [-3.869, 9.673, -4.788], [0.0, 1.935, -4.788], [0.0, 5.804, -4.788], [1.935, 5.804, -3.42], [-1.935, 1.935, -3.42], [-1.935, 5.804, -3.42], [-1.935, 9.673, -3.42], [-5.804, 5.804, -3.42], [1.935, 7.738, -2.052], [-1.935, 3.869, -2.052], [-1.935, 7.738, -2.052], [-5.804, 3.869, -2.052], [1.935, 3.869, -2.052], [-3.869, 7.738, -0.684], [0.0, 0.0, -0.684], [0.0, 3.869, -0.684], [0.0, 7.738, -0.684], [-3.869, 3.869, -0.684], [-3.869, 9.673, 0.684], [0.0, 1.935, 0.684], [0.0, 5.804, 0.684], [-3.869, 1.935, 0.684], [-3.869, 5.804, 0.684], [-1.935, 5.804, 2.052], [-1.935, 9.673, 2.052], [-5.804, 5.804, 2.052], [1.935, 5.804, 2.052], [-1.935, 1.935, 2.052], [-1.935, 7.738, 3.42], [-5.804, 3.869, 3.42], [1.935, 3.869, 3.42], [1.935, 7.738, 3.42], [-1.935, 3.869, 3.42], [0.0, 3.869, 4.788], [0.0, 7.738, 4.788], [-3.869, 3.869, 4.788], [-3.869, 7.738, 4.788], [0.0, 0.0, 4.788], [0.005, 5.81, 6.192], [-3.907, 1.913, 6.197], [-3.853, 5.825, 6.154], [-3.881, 9.671, 6.15], [0.029, 1.928, 6.172], [-1.922, 1.899, 7.481], [1.961, 5.813, 7.519], [-5.758, 5.815, 7.522], [-1.944, 5.828, 7.534], [-2.013, 9.684, 7.56], [-2.009, 3.82, 8.802], [-5.791, 3.902, 8.904], [-2.027, 7.747, 8.967], [1.928, 3.912, 8.987], [2.019, 7.729, 9.003], [-0.166, 3.916, 10.202], [-0.043, 7.826, 10.244], [-3.851, 3.449, 10.244], [-3.891, 7.088, 10.324], [0.129, 0.649, 10.333], [2.308, 5.872, 11.019], [-0.225, 5.867, 11.523], [-3.878, 5.159, 11.749], [0.276, 9.428, 11.9], [-0.26, 2.436, 11.981], [-3.319, 10.83, 12.104], [-4.893, 7.753, 12.399], [-2.328, 3.581, 13.493], [-5.988, 5.454, 13.503], [-1.282, 0.659, 13.634], [0.668, 4.512, 13.642], [-0.233, 7.456, 13.688], [-1.324, 10.29, 13.806], [-3.084, 6.564, 13.818], [-4.137, 9.434, 14.083], [-0.3, 2.589, 15.866], [-1.23, 5.438, 15.864], [-4.13, 4.56, 15.862], [-3.15, 1.68, 15.916], [1.59, 6.518, 15.936], [-5.171, 7.388, 15.978], [-2.135, 8.378, 16.018], [-7.035, 3.667, 16.034], [-0.245, 7.434, 17.735], [0.666, 4.537, 17.678], [-4.181, 9.385, 17.572], [-3.176, 6.433, 17.677], [-2.221, 3.58, 17.695], [-1.279, 0.698, 17.732], [-6.064, 5.526, 17.745], [-5.066, 2.643, 17.67], [1.679, 6.448, 19.48], [-5.105, 7.477, 19.469], [-2.229, 8.433, 19.457], [-1.238, 5.505, 19.46], [-0.271, 2.627, 19.462], [-7.044, 3.546, 19.474], [-4.144, 4.536, 19.47], [-3.192, 1.652, 19.481], [-0.289, 7.435, 21.608], [0.696, 4.54, 21.704], [-4.13, 9.37, 21.712], [-3.185, 6.489, 21.616], [-2.206, 3.591, 21.653], [-1.232, 0.677, 21.593], [-6.072, 5.517, 21.624], [-5.117, 2.606, 21.679], [-2.228, 8.214, 23.487], [-1.352, 5.643, 23.422], [1.695, 6.576, 23.418], [-5.041, 7.255, 23.527], [-4.204, 4.739, 23.452], [-3.117, 1.544, 23.317], [-0.192, 2.446, 23.436], [-7.119, 3.739, 23.423]]}, "structure_relaxed_in_r2scan": {"lattice_angstrom": [[3.869, 7.738, 0.0], [-7.738, 3.869, 0.0], [1.883, -3.529, 39.375]], "species": ["Hf", "Hf", "Hf", "Hf", "Hf", "Hf", "Hf", "Hf", "P", "Hf", "Hf", "Hf", "Hf", "Hf", "Hf", "P", "P", "P", "Hf", "P", "Hf", "Al", "Al", "Al", "Al", "Al", "P", "P", "P", "P", "P", "Al", "Al", "Al", "Al", "Al", "P", "P", "P", "P", "P", "Al", "Al", "Al", "Al", "Al", "P", "P", "P", "P", "P", "Al", "Al", "Al", "Al", "Al", "P", "P", "P", "P", "P", "Al", "Al", "Al", "Al", "Al", "P", "P", "P", "P", "P", "Al", "Al", "Al", "Al", "Al", "P", "P", "P", "P", "P", "Al", "Al", "Al", "Al", "Al", "P", "P", "P", "P", "P", "Al", "Al", "Al", "Al", "Al", "Hf", "P", "P", "P", "P", "P", "P", "Hf", "Hf", "Hf", "Hf", "Hf", "Hf", "Hf", "Hf", "Hf", "Hf", "Hf", "Hf", "Hf", "Hf", "Hf", "Hf", "Cu", "Cu", "Cu", "Cu", "Cu", "Cu", "Cu", "Cu", "Hf", "Hf", "Hf", "Hf", "Hf", "Hf", "Hf", "Hf", "Hf", "Hf", "Hf", "Hf", "Hf", "Hf", "Hf", "Hf", "Cu", "Cu", "Cu", "Cu", "Cu", "Cu", "Cu", "Cu"], "cartesian_positions_angstrom": [[-4.096, 7.114, -14.426], [-5.958, 3.212, -14.283], [0.668, 2.386, -14.316], [-1.178, 7.954, -14.196], [-2.136, 1.281, -14.145], [-3.106, 4.221, -14.084], [2.709, 6.024, -13.858], [-0.256, 5.124, -13.775], [-5.164, 5.299, -12.802], [0.097, 0.43, -12.076], [-2.537, 6.239, -11.882], [0.704, 7.478, -11.814], [-2.32, 9.274, -11.695], [-1.637, 3.067, -11.66], [1.694, 3.595, -11.607], [2.936, 5.95, -11.085], [-0.3, 5.279, -10.772], [-3.736, 1.928, -10.395], [-4.652, 4.436, -10.478], [0.12, 1.922, -10.032], [-3.86, 7.759, -9.513], [1.52, 5.792, -9.175], [-2.159, 5.54, -9.139], [-1.794, 9.664, -8.933], [-1.942, 1.887, -8.807], [-5.852, 6.006, -8.555], [-1.946, 7.648, -7.593], [-5.767, 3.854, -7.531], [1.878, 7.63, -7.604], [1.958, 4.146, -7.425], [-1.93, 3.846, -7.497], [-0.02, 7.727, -6.185], [-3.858, 3.87, -6.146], [-3.81, 7.756, -6.121], [-0.032, -0.033, -6.214], [-0.015, 3.884, -6.134], [0.0, 9.673, -4.788], [-3.869, 5.804, -4.788], [-3.869, 9.673, -4.788], [0.0, 1.935, -4.788], [0.0, 5.804, -4.788], [1.935, 5.804, -3.42], [-1.935, 1.935, -3.42], [-1.935, 5.804, -3.42], [-1.935, 9.673, -3.42], [-5.804, 5.804, -3.42], [1.935, 7.738, -2.052], [-1.935, 3.869, -2.052], [-1.935, 7.738, -2.052], [-5.804, 3.869, -2.052], [1.935, 3.869, -2.052], [-3.869, 7.738, -0.684], [0.0, 0.0, -0.684], [0.0, 3.869, -0.684], [0.0, 7.738, -0.684], [-3.869, 3.869, -0.684], [-3.869, 9.673, 0.684], [0.0, 1.935, 0.684], [0.0, 5.804, 0.684], [-3.869, 1.935, 0.684], [-3.869, 5.804, 0.684], [-1.935, 5.804, 2.052], [-1.935, 9.673, 2.052], [-5.804, 5.804, 2.052], [1.935, 5.804, 2.052], [-1.935, 1.935, 2.052], [-1.935, 7.738, 3.42], [-5.804, 3.869, 3.42], [1.935, 3.869, 3.42], [1.935, 7.738, 3.42], [-1.935, 3.869, 3.42], [0.0, 3.869, 4.788], [0.0, 7.738, 4.788], [-3.869, 3.869, 4.788], [-3.869, 7.738, 4.788], [0.0, 0.0, 4.788], [-0.002, 5.811, 6.183], [-3.903, 1.918, 6.181], [-3.854, 5.825, 6.15], [-3.886, 9.674, 6.143], [0.035, 1.927, 6.163], [-1.921, 1.903, 7.483], [1.953, 5.816, 7.525], [-5.756, 5.809, 7.538], [-1.948, 5.826, 7.548], [-2.008, 9.695, 7.557], [-2.008, 3.818, 8.806], [-5.784, 3.9, 8.902], [-2.014, 7.761, 8.948], [1.911, 3.919, 8.967], [2.007, 7.74, 8.979], [-0.178, 3.938, 10.231], [-0.043, 7.854, 10.246], [-3.85, 3.443, 10.26], [-3.874, 7.16, 10.344], [0.116, 0.63, 10.304], [2.277, 5.806, 11.005], [-0.272, 5.911, 11.495], [-3.842, 5.199, 11.708], [0.313, 9.431, 11.904], [-0.231, 2.413, 11.958], [-3.341, 10.738, 12.0], [-4.94, 7.695, 12.452], [-2.305, 3.546, 13.514], [-5.974, 5.458, 13.51], [-1.249, 0.61, 13.645], [0.642, 4.584, 13.636], [-0.235, 7.462, 13.718], [-1.361, 10.278, 13.782], [-3.043, 6.545, 13.805], [-4.121, 9.422, 14.052], [-0.287, 2.584, 15.824], [-1.226, 5.437, 15.838], [-4.138, 4.545, 15.844], [-3.138, 1.674, 15.87], [1.595, 6.51, 15.938], [-5.163, 7.397, 15.922], [-2.138, 8.373, 16.015], [-7.041, 3.639, 15.971], [-0.238, 7.425, 17.735], [0.684, 4.503, 17.684], [-4.177, 9.364, 17.573], [-3.193, 6.442, 17.681], [-2.194, 3.563, 17.691], [-1.249, 0.692, 17.73], [-6.067, 5.527, 17.735], [-5.082, 2.649, 17.661], [1.689, 6.442, 19.502], [-5.091, 7.466, 19.501], [-2.226, 8.43, 19.494], [-1.233, 5.512, 19.462], [-0.255, 2.61, 19.478], [-7.044, 3.541, 19.504], [-4.149, 4.535, 19.48], [-3.189, 1.635, 19.469], [-0.285, 7.438, 21.618], [0.687, 4.541, 21.697], [-4.125, 9.357, 21.723], [-3.16, 6.468, 21.642], [-2.201, 3.577, 21.623], [-1.248, 0.668, 21.617], [-6.069, 5.515, 21.649], [-5.103, 2.598, 21.685], [-2.255, 8.246, 23.56], [-1.305, 5.594, 23.433], [1.712, 6.507, 23.452], [-5.03, 7.295, 23.538], [-4.204, 4.706, 23.468], [-3.143, 1.59, 23.35], [-0.178, 2.47, 23.447], [-7.1, 3.703, 23.433]]}}], "notes_on_the_results": {"notes": ["in cell 1 the two interfaces together are rich in the semiconductor's anions, as the search could choose among a face's endings and add atoms; a real contact with fewer to draw on could have another barrier", "in its cell the two crystals have mixed, so the interface isn't abrupt: the barrier there is that of the mixed layer found, and not of the contact's own crystal and face, and the interface energy includes the heat of that reaction, as far as this thin cell and short search let it go", "the search could add or remove atoms at the chemical potentials given, as if from a reservoir, and the interface energy includes what that gained; had the two crystals been their only source, with pure elements left over, the same cells would give 1.10 J/m², or less if those elements reacted in turn"]}, "run_times": ["structure search with the learned potential PET-MAD (151 atoms): 569 s on 16 vCPUs (AMD EPYC).", "r²SCAN relaxation in our DFT code (151 atoms): 233 s on 16 vCPUs (AMD EPYC).", "r²SCAN single point in our DFT code (151 atoms): 1,289 s on 16 vCPUs (AMD EPYC)."]}